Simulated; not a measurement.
{"conductor": "CuAl2 (θ phase)", "boundary": "Σ5 (310)[001] symmetric tilt boundary", "disorientation_deg": 36.9, "guest": "Ru in place of Cu", "series": ["The resistance that guests add to the Σ5 (310)[001] symmetric tilt boundary of CuAl2 (θ phase)", "The resistance that Ru adds to conductors' grain boundaries"], "method": "Landauer transmission at zero bias between two semi-infinite perfect crystals, from plane-wave PAW DFT in our DFT code, in r²SCAN, PBEsol and LAK (the meta-GGA of Lebeda, Aschebrock and Kümmel), all on one structure. The junction's potential comes from a slab of 162 atoms, with about 15 Å or more of each crystal, k-points that span 38 Å or more, a Gaussian smearing of 0.1 eV and no search for lower electronic states. Each crystal's potential comes from a bulk run of its own. The plane waves fade out smoothly around 450 eV in r²SCAN, 360 eV in PBEsol and 570 eV in LAK. The conductance per area, G, is averaged over the electrons' energies at 300 K, with the atoms at rest, and is summed over 988 inequivalent k-points in r²SCAN, which the program refined. With G₁ and G₂ the perfect crystals' ballistic conductances, the specific resistance is 1/G − (1/G₁ + 1/G₂)/2, a formula that takes the arriving electrons' directions to be randomised. 1 fΩ m² is 10⁻¹⁵ Ω m². Those sizes and methods are of the cell with 2.2 guests per nm². The clean boundary has the same cutoffs, in its own repeat.", "structure_found_by": "The clean boundary is flat, ordered and at 0 K. 829 trials on interatomic potentials, ranked by the learned potential PET-MAD, proposed its forms, at the crystal's own composition. r²SCAN relaxed the best in a periodic bicrystal, whose boundaries are about 13 Å apart, and this is the lowest that ended soundly, or the simplest that ties with it. It was then set between two perfect crystals at r²SCAN's lattice, which were held at the offset of that bicrystal's grains, and r²SCAN relaxed the 21 Å between them again, in a slab with about 7 Å or more of each. At 1.1 guests per nm², a learned potential proposed the guest's sites, r²SCAN relaxed 3 of them, and the lowest sound one was taken. Each denser cell starts from that site in a smaller repeat, with no new search, so it needn't be the lowest form at its coverage, and whether it would form wasn't calculated. Every cell was relaxed as a bicrystal with guests at one of its two boundaries, whose grains could part and slide, and then between perfect crystals as the clean one was. The guests are an ordered array, and not a random one. The dilute guest had no moment over 0.1 μB, so no cell has spin.", "tests": "On 15 ordered grain boundaries in 11 conductors, 25 Å of each crystal in the slab changed the resistance by at most 0.5%. Relaxing a region about 10 Å thicker around each of those boundaries changed its resistance by at most 2%. As a second code, SIESTA with TBtrans repeated 200 of our smaller ordered boundaries in PBEsol, on the same structures and by the same formula. Of those, 95 had a guest, and 183 were drawn at random. It gave no result on 2 more. Our DFT code's whole resistance differed from SIESTA's by a median 1.3%, and by at most 20%. In seven null tests, in which the guest was the host's own atom in a shaken supercell, the resistance came within 1.5% of the clean boundary's, and our margin for a real change is twice that. Without the refined run, what the guests add in the main method moved by a median 0.2% of the clean boundary's resistance, and by at most 3%, in 51 cells of 19 cases. A null test at copper's coherent twin was then 3.6% off, so without that run the margin is 7% at a boundary that reflects under a tenth.", "lab_check": "We found no usable measurement of what a known amount of an impurity adds to a boundary's resistance. On elemental metals' clean boundaries this method missed its lab check, as in earlier studies, since real polycrystals resisted up to several times as much.", "doubts": ["Some of these results are doubtful; see the notes after them."], "the_dilute_site": {"about": "In r²SCAN, PBEsol and RPBE, on r²SCAN's structures, scaled to each method's lattice, at a fixed length and at 0 K. A negative energy favours the boundary over the guest's lowest such site in the bulk. In 20 tests, twice the area moved such an energy by about 0.04 eV on average (3 to 6% of the mean size), and by 0.2 eV at most. The lab check above isn't of these energies.", "sort": "in place of Cu", "distance_from_the_boundary's_plane_A": 1.96, "segregation_energy_eV": {"r²SCAN": -0.01, "PBEsol": -0.02, "RPBE": -0.05}}, "by_coverage": [{"guests_per_nm2": 1.1, "guests'_spacing_along_their_rows_and_between_those_A": [9.6, 9.5], "doubts": ["Some of these results are doubtful; see the notes after them."], "results": {"r²SCAN": {"specific_resistance_fOhm_m2": 0.596, "conductance_per_fOhm_m2": 0.5966, "perfect_crystal's_ballistic_conductance_per_fOhm_m2": 0.925, "percent_of_channels_reflected": 35.5, "program's_estimate_of_the_k_sum's_error_in_the_conductance_percent": 0.9}, "PBEsol": {"specific_resistance_fOhm_m2": 0.543, "conductance_per_fOhm_m2": 0.6296, "perfect_crystal's_ballistic_conductance_per_fOhm_m2": 0.957, "percent_of_channels_reflected": 34.2, "program's_estimate_of_the_k_sum's_error_in_the_conductance_percent": 0.8}, "LAK": {"specific_resistance_fOhm_m2": 0.618, "conductance_per_fOhm_m2": 0.5821, "perfect_crystal's_ballistic_conductance_per_fOhm_m2": 0.909, "percent_of_channels_reflected": 36.0, "program's_estimate_of_the_k_sum's_error_in_the_conductance_percent": 0.8}}, "clean_boundary's_specific_resistance_fOhm_m2": {"r²SCAN": 0.502, "PBEsol": 0.447, "LAK": 0.524}, "added_resistance_fOhm_m2": {"r²SCAN": 0.093, "PBEsol": 0.096, "LAK": 0.094}, "added_as_percent_of_the_clean": {"r²SCAN": 19, "PBEsol": 21, "LAK": 18}, "agreement": "All 3 methods with a value have it raise the resistance, by 18% to 21%.", "in_r²SCAN": {"guest's_neighbours_within_1.25_times_its_shortest_bonds_A": {"Al": [2.39, 2.51, 2.52, 2.53, 2.53, 2.54, 2.62, 2.64], "Cu": [2.44, 2.55]}, "widening_over_the_clean_boundary_A": 0.02, "grains'_slide_from_the_start_A": 0.03, "largest_change_in_a_distance_under_3.5_A_from_the_start_A": 0.08, "guest's_Bader_charge_e": -4.24}, "notes_on_the_results": {"doubts": ["In r²SCAN and PBEsol and LAK this cell or the clean one lacks the second, refined self-consistent run, so their difference is less sure."]}}, {"guests_per_nm2": 2.2, "guests'_spacing_along_their_rows_and_between_those_A": [4.8, 9.5], "doubts": ["Some of these results are doubtful; see the notes after them."], "results": {"r²SCAN": {"specific_resistance_fOhm_m2": 0.724, "conductance_per_fOhm_m2": 0.5534, "perfect_crystal's_ballistic_conductance_per_fOhm_m2": 0.923, "percent_of_channels_reflected": 40.0, "program's_estimate_of_the_k_sum's_error_in_the_conductance_percent": 0.9}, "PBEsol": {"specific_resistance_fOhm_m2": 0.673, "conductance_per_fOhm_m2": 0.5816, "perfect_crystal's_ballistic_conductance_per_fOhm_m2": 0.955, "percent_of_channels_reflected": 39.1, "program's_estimate_of_the_k_sum's_error_in_the_conductance_percent": 0.9}, "LAK": {"specific_resistance_fOhm_m2": 0.744, "conductance_per_fOhm_m2": 0.5416, "perfect_crystal's_ballistic_conductance_per_fOhm_m2": 0.907, "percent_of_channels_reflected": 40.3, "program's_estimate_of_the_k_sum's_error_in_the_conductance_percent": 0.9}}, "clean_boundary's_specific_resistance_fOhm_m2": {"r²SCAN": 0.502, "PBEsol": 0.447, "LAK": 0.524}, "added_resistance_fOhm_m2": {"r²SCAN": 0.221, "PBEsol": 0.226, "LAK": 0.22}, "added_as_percent_of_the_clean": {"r²SCAN": 44, "PBEsol": 50, "LAK": 42}, "agreement": "All 3 methods with a value have it raise the resistance, by 42% to 50%.", "in_r²SCAN": {"guest's_neighbours_within_1.25_times_its_shortest_bonds_A": {"Cu": [2.36, 2.44], "Al": [2.41, 2.51, 2.52, 2.54, 2.54, 2.54, 2.64, 2.64]}, "widening_over_the_clean_boundary_A": 0.03, "grains'_slide_from_the_start_A": 0.08, "largest_change_in_a_distance_under_3.5_A_from_the_start_A": 0.11, "guest's_Bader_charge_e": -4.17}, "notes_on_the_results": {"doubts": ["In r²SCAN and PBEsol and LAK this cell or the clean one lacks the second, refined self-consistent run, so their difference is less sure."]}}], "the_boundary": {"about": "In r²SCAN, for the clean boundary in the periodic bicrystal. A bond joins unlike atoms within 3.2 Å. An atom is disturbed if its neighbours lie, as a root mean square, over a tenth of the shortest bond from their places in either grain.", "lattice_constants_A": [6.001, 6.001, 4.8], "energy_J_m2": 0.273, "excess_volume_A3_per_A2": 0.07, "repeat's_area_A2": 45.5, "the_boundary's_plane_is": "a mirror", "disturbed_atoms_per_nm2": 22.0, "net_bonds_missing_per_nm2": 0.0, "shortest_distances_A": {"bicrystal": {"Al–Al": 2.64, "Al–Cu": 2.38, "Cu–Cu": 2.35}, "bulk": {"Al–Al": 2.7, "Al–Cu": 2.56, "Cu–Cu": 2.4}}}, "structure_at_2.2_guests_per_nm2": {"guest's_place_among_the_atoms_between_counted_from_0": 27, "repeat_in_the_plane_A": [[4.7997, 0.0, 0.0], [2.3999, 9.4891, 0.0]], "lower_crystal": {"fills_the_heights_below_A": 2.873, "vectors_A": [[4.7997, 0.0, 0.0], [-2.3999, 9.4891, 0.0], [-2.3999, 3.7956, 1.8978]], "atoms_A": [["Cu", 5.991, 8.543, 3.822], ["Cu", 8.391, 8.543, 3.822], ["Al", 4.791, 5.092, 5.98], ["Al", 7.191, 10.097, 5.46], ["Al", 4.791, 8.284, 6.064], ["Al", 7.191, 6.906, 5.375]]}, "atoms_between_A": [["Al", 4.793, 3.111, 3.477], ["Al", 4.793, 6.308, 3.547], ["Cu", 5.989, 8.545, 3.828], ["Cu", 3.587, 8.543, 3.807], ["Al", 2.383, 1.291, 4.083], ["Al", 2.389, 4.495, 4.17], ["Al", 2.382, 6.914, 5.376], ["Al", 4.786, 0.612, 5.45], ["Cu", 1.187, 2.843, 5.721], ["Cu", 3.585, 2.85, 5.705], ["Al", 4.785, 5.097, 5.959], ["Al", 4.779, 8.278, 6.058], ["Al", 2.384, 1.194, 7.266], ["Al", 2.377, 4.422, 7.307], ["Cu", 3.582, 6.667, 7.592], ["Cu", 5.98, 6.627, 7.633], ["Al", 2.388, 8.884, 7.854], ["Al", 4.794, 2.552, 7.948], ["Al", 4.734, 4.991, 9.16], ["Al", 4.795, 8.179, 9.262], ["Cu", 3.587, 0.887, 9.511], ["Cu", 1.194, 0.957, 9.54], ["Al", 2.418, 3.184, 9.717], ["Al", 2.421, 6.378, 9.858], ["Al", 4.755, 2.532, 11.081], ["Al", 2.389, 8.791, 11.102], ["Cu", 1.194, 4.742, 11.343], ["Ru", 3.555, 4.712, 11.398], ["Al", 4.721, 6.919, 11.723], ["Al", 2.394, 0.672, 11.807], ["Al", 2.435, 3.144, 13.206], ["Cu", 6.003, 8.417, 13.343], ["Al", 2.444, 6.093, 13.349], ["Al", 4.817, 1.208, 13.361], ["Cu", 3.6, 8.491, 13.374], ["Al", 4.822, 4.344, 13.409], ["Al", 2.414, 0.769, 14.852], ["Al", 4.799, 6.975, 15.002], ["Cu", 1.249, 4.806, 15.38], ["Cu", 3.594, 4.805, 15.428], ["Al", 2.393, 8.831, 15.599], ["Al", 4.792, 2.605, 15.635], ["Al", 2.412, 6.448, 16.898], ["Al", 2.399, 3.251, 17.015], ["Cu", 1.206, 0.997, 17.149], ["Cu", 3.596, 0.992, 17.15], ["Al", 4.804, 8.249, 17.44], ["Al", 4.826, 5.059, 17.614], ["Al", 4.808, 2.617, 18.755], ["Al", 2.403, 8.972, 18.831], ["Cu", 6.01, 6.733, 19.111], ["Cu", 3.612, 6.737, 19.111], ["Al", 2.407, 4.494, 19.394], ["Al", 2.406, 1.284, 19.419], ["Al", 4.812, 8.376, 20.648], ["Al", 4.811, 5.164, 20.745], ["Cu", 3.608, 2.918, 20.993], ["Cu", 1.21, 2.918, 20.997], ["Al", 4.81, 0.681, 21.247], ["Al", 2.409, 6.987, 21.343], ["Al", 2.411, 4.564, 22.542], ["Al", 2.407, 1.365, 22.626], ["Cu", 3.61, 8.619, 22.891], ["Cu", 6.012, 8.62, 22.892], ["Al", 4.813, 6.381, 23.159], ["Al", 4.812, 3.184, 23.233]], "upper_crystal": {"fills_the_heights_above_A": 23.836, "vectors_A": [[-4.7997, 0.0, 0.0], [2.3999, -9.4891, 0.0], [2.3999, -3.7956, 1.8978]], "atoms_A": [["Cu", 6.013, 6.721, 19.091], ["Cu", 3.613, 6.721, 19.091], ["Al", 7.213, 10.172, 21.249], ["Al", 4.813, 5.167, 20.729], ["Al", 7.213, 6.98, 21.334], ["Al", 4.813, 8.358, 20.645]]}}, "notes_on_the_results": {"doubts": ["Its disturbed atoms lie in separate layers, or spread over more than 9 Å, so it may include a fault beside the named boundary, and its values are those of the whole.", "In r²SCAN the guest hardly binds to this boundary, if at all, so it wouldn't gather there. Its site lies 2.0 Å from the plane."]}, "run_times": ["r²SCAN relaxation between two leads, in our DFT code (114 atoms): 16 s on one H200.", "r²SCAN relaxation of a bicrystal and its third vector, in our DFT code, 2 runs (84 to 168 atoms): 47 to 136 s each on 32 vCPUs (AMD EPYC 9755).", "r²SCAN relaxation of a bicrystal and its third vector, in our DFT code, 2 runs (84 to 168 atoms): 10 to 11 s each on one H100.", "r²SCAN relaxation between two leads, in our DFT code, 2 runs (114 to 228 atoms): 119 to 234 s each on 32 vCPUs (AMD EPYC 9755).", "r²SCAN transmission in our DFT code, 2 runs (162 to 324 atoms): 82 to 312 s each on one H100.", "PBEsol transmission in our DFT code (324 atoms): 247 s on one H100.", "LAK transmission in our DFT code, 2 runs (162 to 324 atoms): 117 to 424 s each on one H100.", "PBEsol transmission in our DFT code, 2 runs (162 atoms): 914 to 1,106 s each on 32 vCPUs (AMD EPYC, AMD EPYC 9755).", "r²SCAN transmission in our DFT code (162 atoms): 4,679 s on 32 vCPUs (Intel Xeon).", "LAK transmission in our DFT code (162 atoms): 2,712 s on 32 vCPUs (AMD EPYC)."]}